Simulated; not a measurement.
{"formula": "BaV2O6", "space_group": "C222", "property": "barrier to an ion's migration", "of": {"ion": "Ba", "charge": 2, "mechanism": "vacancy", "path": "the easiest that leads in all three directions"}, "method": {"name": "r²SCAN in a supercell, on paths from nudged elastic bands in the learned potential PET-OMat", "program": "The DFT code, with UPET 0.3.1 and ASE 3.30 for the paths", "known_error": "For doubly charged ions in crystals without moments we have compared only four barriers with measurements, which plain r²SCAN missed by 0.1 to 0.3 eV, three of them too low."}, "notes": ["The barrier is the least energy, above the lowest form of one isolated vacancy, at which the hops that were found join into one network in three directions. The energy to make the vacancy, its binding to other defects, and zero-point motion are left out.", "The potential's own figures and the size corrections come from structures that the learned potential PET-OMat relaxed and DFT didn't. The potential was trained on PBE, and has no notion of charge.", "Each energy has its own size correction, for the strain between the defect and its periodic copies, which the potential finds in a cell of 324 atoms. By a sum over point charges, the charge's interaction with its copies makes the barrier too high by about 0.6 eV divided by the static permittivity, which wasn't calculated.", "Within one search, any second potential only recalculates the energies, with no atom moved, and its figures aren't given here.", "An element's sites are numbered in the order in which the structure lists them.", "The search follows a limited number of forms and hops, and can miss a lower path.", "Fixed settings of the search for hops, unless a run says otherwise: BFGS relaxes the defect's forms to 0.015 eV/Å or for 150 steps, whichever comes first. Each hop is first relaxed halfway along, in up to 5 of the roomiest ways past the atoms in between. Only hops that may bear on a barrier, and a few more, get a band, by one of those ways. Another way gets one only if its middle lies below that band's top, so a lower way can be missed. A band starts with 5 to 9 images between its ends, and has springs of 1 eV/Å² and the improved tangent. FIRE moves it to 0.3 eV/Å or for 25 steps, and then, with its top image climbing and looser limits for the others, to 0.04 eV/Å or for 80 steps. A band that passes a resting place is split there. A top image that hasn't settled is then moved on its own, by BFGS. A hop is given up if its ends relax to other places, if over 0.12 eV/Å is left on its top image, or if an atom jumps over 2.2 Å between images. In a larger cell BFGS relaxes each form and saddle to 0.01 eV/Å or for 110 steps, with a saddle kept from moving along its band. Any band still running 120 minutes into the search is stopped, and so is any relaxation at 180 minutes.", "Fixed settings of DFT's correction of a hop: it takes up to 10 quasi-Newton steps, which start from the potential's force constants and move no atom over 0.2 Å. They end once the next is predicted to change the energy by under 0.02 eV, or 0.06 after the last that is allowed, and that change is added. A saddle whose first forces reach 0.15 eV/Å (rms) is also tested by a step off it, if any step is left.", "The remaining notes are on the crystal's structure and ground state.", "In our tests on thirteen oxides of pentavalent V, the gap in r²SCAN was from 13% narrower than the measured one to 30% wider, and more often wider."], "caution": "The crystal's structure or ground state is in some doubt; see the notes after the results.", "values": {"barrier_in_all_three_directions_eV": 2.01, "hops_calculated_in_DFT": [{"between": "Ba1 and Ba2", "length_Å": 4.47, "direction": "in the bc plane", "saddle_above_the_lowest_form_eV": 1.87}, {"between": "Ba2 and Ba2", "length_Å": 4.77, "direction": "in the ab plane", "saddle_above_the_lowest_form_eV": 2.01}], "neighbours_of_the_moving_ion": {"at_the_limiting_saddle": "4 O at 2.47 to 2.60 Å, 1 more O at 3.22 Å and 1 V at 3.24 Å", "nearest_other_atom_there": "O at 3.25 Å", "nearest_O_there_had_they_not_moved": "1.88 to 2.32 Å", "nearest_O_when_it_is_on_its_lattice_site": "10 at 2.74 to 2.98 Å"}, "size_correction_in_the_barrier_eV": -0.29, "by_the_learned_potential_alone": {"barrier_in_all_three_directions_eV": 2.21, "energies_along_the_limiting_hop_without_size_correction_eV": [0.9, 1.06, 1.48, 1.99, 2.34, 2.5, 2.38, 2.06, 1.51, 1.06, 0.9], "limiting_hop_bows_by_Å": 0.6}}, "structure": {"cell": {"a": 8.479, "b": 12.667, "c": 7.929}, "sites": [["Ba", "2a", 0, 0, 0], ["Ba", "4h", 0, 0.1638, 0.5], ["V", "4k", 0.25, 0.25, 0.9346], ["V", "8l", 0.176, 0.4265, 0.2599], ["O", "4j", 0, 0.5, 0.2464], ["O", "8l", 0.094, 0.2257, 0.8178], ["O", "8l", 0.1671, 0.001, 0.7005], ["O", "8l", 0.1686, 0.3402, 0.4124], ["O", "8l", 0.2244, 0.3668, 0.0615]], "relaxed_in": "r²SCAN", "starting_structure": "a calculated one from the Materials Project"}, "ground_state": {"method": "r²SCAN", "program": "dft", "energy_above_hull_meV_per_atom": 0, "magnetic_order": "none"}, "notes_on_the_results": {"notes": ["The supercell has 108 atoms and repeats every 11.6 Å, with the crystal's lattice held. The vacancy is made by removing Ba²⁺, against a uniform background charge, so no polaron goes with it. PET-MAD was tried first, but didn't reach the saddle of a hop that might decide the barrier.", "As the potential relaxes it, without DFT, the vacancy is lowest at Ba1. It is 0.97 eV higher at Ba2.", "On the potential's vacancy and saddle, r²SCAN found forces of 0.12 eV/Å (rms). Relaxing them in r²SCAN moved atoms by up to 0.14 Å. That took 1 step for the vacancy and 1 step for the saddle.", "Of 3 candidate hops, the potential has a finished band for each. With no correction for the cell's size, it has the limiting hop's top at 2.50 eV. The lowest hop that this calculation left to the potential is one from Ba2 to Ba2, of 4.15 Å along b, with its top at 2.47 eV.", "The easiest path, which crosses the crystal along c, takes 1.74 eV, by a calculation that rests partly on structures which only the potential PET-MAD relaxed.", "PET-OMat learned the oxides and fluorides of V with a Hubbard U.", "The remaining notes are on the crystal's structure and ground state.", "Only estimates put some other structures of this formula higher, so one may still be lower. They rest partly on a stored DFT result in the DFT code's r²SCAN+rVV10, shifted by a fit to the scale of the DFT code's r²SCAN, and partly on a structure that a learned potential relaxed, and DFT didn't."]}, "run_times": {"this_property": ["The learned potential PET-MAD, relaxations and nudged elastic bands for a vacancy's hops, then single points of the smaller cell in PET-OMat (107 atoms, at least 1 path, minima and saddles relaxed again with 323 atoms): 4.6 min on 16 vCPUs (Intel Xeon).", "The learned potential PET-OMat, relaxations and nudged elastic bands for a vacancy's hops, then single points of the smaller cell in PET-MAD (107 atoms, at least 3 paths, minima and saddles relaxed again with 323 atoms): 7.8 min on 16 vCPUs (Intel Xeon).", "The learned potential PET-OMat, finite-difference Hessian to precondition DFT's steps, 3 runs (107 atoms): 63 to 67 s each on 4 vCPUs (Intel Xeon), summing to 3.2 min.", "r²SCAN single point, 8 runs (107 atoms, 1 k-point, charged cell): 15 to 27 s each on 16 vCPUs (AMD EPYC), summing to 2.6 min.", "Together these used 4.2 vCPU-hours."]}}